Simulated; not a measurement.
{"formula": "Na3La2PrTe6", "space_group": "C2/m", "property": "effective masses", "method": {"name": "r²SCAN+rVV10 without spin–orbit coupling or phonons, as the bare bands' conductivity masses, averaged over each edge's carriers at 300 K", "program": "Our DFT code and BoltzTraP2 26.3.1", "known_error": "We have no test with 4f electrons in the core, and in our tests against HSE06 with spin–orbit coupling, r²SCAN's mean masses were 8% off for the electrons of 12 semiconductors and 13% off for the holes of nine, which were mostly too light."}, "notes": ["A carrier's mass is the harmonic mean over directions.", "The distance to the next band is the least at one k-point, among the states within 0.1 eV of the edge.", "Spin–orbit coupling on its heavy atoms can change the masses markedly.", "Real 4f levels, which are left out, can lie within the gap, and then take the place of a band edge.", "Coordinates of k are in the reciprocal axes of the conventional cell.", "The remaining notes are on the crystal's structure and ground state.", "Pr is calculated as trivalent, with its 4f electrons held in the core, so their moment and levels are left out. Its PAW file is pslibrary's, regenerated with an added f projector that was set by agreement with VASP.", "The gap in r²SCAN+rVV10 is typically 20 to 30% too narrow, by our tests.", "With spin–orbit coupling a gap in r²SCAN+rVV10 is usually too narrow, so it needn't be nearer the real one than the gap without.", "The ground state's values with spin–orbit coupling are our DFT code's without it, plus the changes that VASP finds in r²SCAN, since our DFT code can't add it with our PAW files that hold 4f electrons in the core."], "caution": "The crystal's structure or ground state is in some doubt; see the notes after the results.", "values": {"electron_mass_mₑ": 0.49, "electron_masses_by_direction_mₑ": {"at 4° from the normal to the ab plane": 0.54, "across that direction": 0.47}, "electron_density_of_states_mass_mₑ": 1.2, "effective_density_of_conduction_states_at_300_K_per_cm3": 3.4e+19, "conduction_bottom_at": "zone-boundary point k = (0, 1, 0)", "distance_to_the_next_conduction_band_eV": 0.23, "hole_mass_mₑ": 0.94, "hole_masses_by_direction_mₑ": {"normal to the ab plane": 0.53, "along b": 1.6, "along a": 1.6}, "hole_density_of_states_mass_mₑ": 2.6, "effective_density_of_valence_states_at_300_K_per_cm3": 1.1e+20, "valence_top_at": "near k = (0.19, 0.11, −0.05)", "distance_to_the_next_valence_band_eV": 0.0}, "structure": {"cell": {"a": 7.958, "b": 13.78, "c": 7.871, "beta": 109.68}, "sites": [["Na", "2a", 0, 0, 0], ["Na", "4g", 0, 0.3331, 0], ["La", "4h", 0, 0.1667, 0.5], ["Pr", "2d", 0, 0.5, 0.5], ["Te", "4i", 0.2508, 0, 0.7453], ["Te", "8j", 0.2474, 0.3345, 0.7456]], "relaxed_in": "r²SCAN+rVV10", "starting_structure": "a calculated one from the Alexandria database"}, "ground_state": {"method": "r²SCAN+rVV10", "program": "our DFT code", "energy_above_hull_meV_per_atom": 0, "magnetic_order_without_4f_moments": "none"}, "notes_on_the_results": {"notes": ["The remaining notes are on the crystal's structure and ground state.", "The ground state's band edges weren't searched for again with spin–orbit coupling, so its gap with that may be too wide."]}, "run_times": {"this_property": ["Our DFT code, r²SCAN+rVV10 single point with band energies, 6 runs (12 atoms, 3×3×3 k-mesh): from 9 s (bands at 46 k-points) to 38 s (bands at 320 k-points) on 16 vCPUs (Intel Xeon), summing to 2.5 min.", "Our DFT code, r²SCAN+rVV10 single point with band energies (12 atoms, 3×3×3 k-mesh, bands at 1 k-point): 21 s on 4 vCPUs (Intel Xeon).", "BoltzTraP2, band interpolation and Boltzmann transport (12 atoms, 6 bands, 790 irreducible k-points): 21 s on 4 vCPUs (AMD EPYC).", "Together these used 43 vCPU-minutes."]}}